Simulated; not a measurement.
{"formula": "YMnFeGe2", "space_group": "I-4m2", "property": "band gap", "method": {"name": "HSE06, without phonons or spin–orbit coupling", "program": "dft", "known_error": "In our tests HSE06 closed several narrow gaps, of up to 0.3 eV, and an optical one of 0.75 eV. A zero can also be false where the real crystal has a lower symmetry."}, "notes": ["The remaining notes are on the crystal's structure and ground state.", "r²SCAN puts the magnetic metals Cr, Fe and Co too low in energy beside many of their compounds, so one that has been made can seem unstable, most of all where that element is among its competing phases.", "r²SCAN can give a metal moments that are too large, or that the real one lacks, and can choose the wrong order."], "caution": "The crystal's structure or ground state is in some doubt; see the notes after the results.", "values": {"band_gap_eV": 0.0}, "structure": {"cell": {"a": 3.988, "c": 10.814}, "sites": [["Y", "2a", 0, 0, 0], ["Mn", "2c", 0, 0.5, 0.25], ["Fe", "2d", 0, 0.5, 0.75], ["Ge", "4e", 0, 0, 0.3839]], "relaxed_in": "r²SCAN", "starting_structure": "a calculated one from the Alexandria database"}, "ground_state": {"method": "r²SCAN", "program": "dft", "energy_above_hull_meV_per_atom": 9, "band_gap_eV": 0.0, "magnetic_order": "antiferromagnetic"}, "notes_on_the_results": {"notes": ["The valence and conduction bands overlap, by at least 0.19 eV.", "The remaining notes are on the crystal's structure and ground state.", "In its magnetic order, a distortion strains the crystal by up to 1.2% and shifts atoms by up to 0.07 Å, which is averaged out in the structure that is given."]}, "run_times": {"this_property": ["HSE06 single point with band energies (10 atoms, 108 k-points, bands at 10 k-points, spin-polarised): 78 s on 16 vCPUs (AMD EPYC).", "HSE06 single point (10 atoms, 108 k-points, spin-polarised): 55 s on 16 vCPUs (AMD EPYC).", "Together these used 35 vCPU-minutes."]}}